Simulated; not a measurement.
{"formula": "Ta2V0.25Fe0.75O6", "space_group": "P4_2/mnm", "property": "random alloy", "of": {"alloy": "Ta2V1-xFexO6", "x": 0.75}, "method": {"name": "r²SCAN+U (U = 2.5 eV on Fe and 1 eV on V) on a special quasirandom cell of 108 atoms, at 0 K and without the entropy of mixing; the gap is HSE06's without spin–orbit coupling, from that cell's highest filled level to its lowest empty one", "program": "The DFT code, and icet 4.0 for the arrangement", "known_error": "In our tests on 44 magnetic insulators of 3d metals, HSE06 missed the measured gap, mostly an edge of absorption, by 0.7 eV on average, and was usually too wide."}, "notes": ["The gap is that of one small arrangement, whose outermost levels may lie on a few atoms, so it can differ in a larger cell.", "In our tests two codes' mixing energies differed by up to 1.3 meV per atom, which here would be 0.06 eV in the interaction parameter.", "r²SCAN+U can choose the wrong magnetic order for an end member, or give one to a crystal that really has none.", "The cell holds only 3 V atoms, so it is a rough stand-in for a random alloy.", "The distances are means over each shared site's 6 nearest atoms.", "The formation energy is relative to bcc Ta, Fe's fitted energy, V's fitted energy and O₂'s fitted energy.", "Our list of phases has no other structure of this formula, so none was compared."], "values": {"band_gap_eV": 1.59, "mixing_energy_meV_per_atom": 0.0, "interaction_parameter_eV_per_shared_site": 0.001, "formation_energy_eV_per_atom": -2.909, "net_spin_moment_μB_per_atom": null, "mean_sizes_of_spin_moments_in_atomic_spheres_μB": {"Fe": 3.49, "V": 2.15}, "density_g_per_cm3": 8.13, "volume_Å3_per_atom": 11.62, "volume_above_vegards_law_percent": 0.0, "mean_nearest_neighbour_distances_Å": {"V–O": 2.13, "Fe–O": 2.14}}, "structure": {"cell": {"a": 4.771, "c": 9.19}, "sites": [["Ta", "4e", 0, 0, 0.3307], [{"V": 0.25, "Fe": 0.75}, "2a", 0, 0, 0], ["O", "4f", 0.3119, 0.3119, 0], ["O", "8j", 0.2937, 0.2937, 0.3208]], "relaxed_in": "r²SCAN+U", "starting_structure": "one between the relaxed Ta2VO6 and FeTa2O6, both begun in the structure of Ta2VO6, which is a measured one from the Crystallography Open Database"}, "ground_state": {"method": "r²SCAN+U", "program": "dft", "energy_above_hull_meV_per_atom": 0}, "notes_on_the_results": {"notes": ["The cell's spins were started in the antiferromagnetic order that was found for FeTa2O6, with its ions' orbitals filled as in the end members. No other start was tried, so a lower state may exist, and a real alloy's spins may be disordered. The mixing energy is taken from each end member's own lowest state, which for Ta2VO6 is antiferromagnetic.", "The cell's net moment of 0.01 μB per atom doesn't count as a value, since it depends on how this one arrangement shares the atoms between the two directions of spin.", "The structure is the supercell's average, in Ta2VO6's symmetry, and the atoms lie up to 0.04 Å from its sites. A learned potential took the relaxation's first steps, and DFT finished it."]}, "run_times": {"this_property": ["r²SCAN+U single point, 18 runs: from 7 s (18 atoms, 75 k-points, light settings) to 42 s (36 atoms, 32 k-points, spin-polarised, light settings) on 4 vCPUs (AMD EPYC), summing to 4.8 min.", "r²SCAN+U single point, 11 runs (spin-polarised): from 8 s (18 atoms, 256 k-points) to 9.7 min (108 atoms, 45 k-points) on 16 vCPUs (AMD EPYC), summing to 13 min.", "r²SCAN+U relaxation, 3 runs (spin-polarised): from 10 s (18 atoms, 75 k-points, 5 steps) to 8.4 min (108 atoms, 18 k-points, 5 steps) on 16 vCPUs (AMD EPYC), summing to 8.7 min.", "r²SCAN+U single point with band energies, 8 runs (spin-polarised): from 20 s (36 atoms, 32 k-points, bands at 14 k-points) to 23 min (108 atoms, 45 k-points, bands at 84 k-points) on 16 vCPUs (AMD EPYC), summing to 53 min.", "r²SCAN+U+SOC single point with band energies (36 atoms, 32 k-points, bands at 14 k-points): 4.9 min on 16 vCPUs (AMD EPYC).", "The learned potential PET-OMat, first guess at the structure, which DFT may not use (18 atoms): 9 s on 4 vCPUs (AMD EPYC).", "r²SCAN+U search for the lowest filling of the orbitals, 2 runs (spin-polarised, light settings): 21 s (36 atoms, 12 k-points) and 35 s (18 atoms, 18 k-points) on 4 vCPUs (AMD EPYC).", "The learned potential PET-OMat, relaxations of the shaken end members, with the choice of their supercell (108 atoms): 51 s on 4 vCPUs (AMD EPYC).", "icet and the learned potential PET-OMat, search for a special quasirandom structure, and its relaxation to start DFT from (108 atoms): 43 s on 4 vCPUs (AMD EPYC).", "HSE06 single point with band energies (108 atoms, 8 k-points, bands at 2 k-points, spin-polarised): 17 min on 32 vCPUs (Intel Xeon).", "Together these used 31 vCPU-hours.", "Of these, the runs added for a random alloy's supercell (methods run: r²SCAN+U, a learned potential, HSE06) used 30 vCPU-hours.", "A calculation may also rest on runs that weren't added for it.", "Its runs, timed or not, include those on its pure end members."]}}